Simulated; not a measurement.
{"formula": "TaNb2In", "space_group": "Cmmm", "property": "orbital make-up of the electronic states", "method": {"name": "r²SCAN, with Löwdin's projections of the states", "program": "our DFT code", "known_error": "In our tests on 61 crystals, our DFT code and VASP agreed within 0.05 eV on a centre and 1 point on a share nine times in ten, but another choice of orbitals often changes a share by 10 to 60% of itself, and typically moves a centre by 0.1 eV, or by 0.3 for an early metal's d and 0.7 for a metal's p."}, "notes": ["Our DFT code projects the states on free atoms' orbitals, made orthogonal by Löwdin's method, and our own script averages over energy, so counts and shares are approximate.", "A shell's centre is the mean energy of the middle 80% of its filled states, over all its element's atoms, and its marks are the means around their 10% and 90% points. Its count includes its share of the bonds, so a formally empty shell has one too.", "Energies are from the Fermi level, and states are counted down to −17 eV. A shell may have gaps between its marks, so its centre is a mean and needn't be a level. Weight in a distant band can pull a mark far out, and the centre too.", "Densities of states are of both spins, and are converged to about 5%, except beside narrow peaks and in dips. Those at the Fermi level are averaged over about 0.1 eV, so beside a steep edge they take in its tail.", "The rest of the states lies in shells that aren't named, such as most elements' outer s, or in no orbital, as between the atoms. Most metals' empty p shells aren't projected on, so their neighbours' counts and shares take in part of that weight.", "These states are calculated without spin–orbit coupling, which would split In 5p and Ta 5d."], "caution": "The crystal's structure or ground state is in some doubt; see the notes after the results.", "structure": {"cell": {"a": 3.494, "b": 4.596, "c": 9.397}, "sites": [["Ta", "2a", 0, 0, 0], ["Nb", "4l", 0, 0.5, 0.2431], ["In", "2d", 0, 0, 0.5]], "relaxed_in": "r²SCAN", "starting_structure": "a calculated one, made by putting other elements into a structure from the Materials Project or the Crystallography Open Database and relaxing it with the learned potential PET-OMat"}, "values": {"filled_shells": {"Ta 5d": {"electrons_per_atom": 3.9, "centre_eV": -1.7, "lower_mark_eV": -3.3, "upper_mark_eV": -0.3}, "Nb 4d": {"electrons_per_atom": 4.3, "centre_eV": -1.74, "lower_mark_eV": -3.8, "upper_mark_eV": -0.3}, "In 5s": {"electrons_per_atom": 1.0, "centre_eV": -6.27, "lower_mark_eV": -9.4, "upper_mark_eV": -1.7}, "In 5p": {"electrons_per_atom": 2.2, "centre_eV": -3.51, "lower_mark_eV": -7.8, "upper_mark_eV": -0.7}}, "states_at_the_fermi_level_per_eV_per_atom": 0.83, "mean_states_per_eV_per_atom_in_ranges_from_the_fermi_level": {"−1.5 to 0 eV": 1.11, "−0.3 to 0 eV": 1.15, "0 to 0.3 eV": 0.7, "0 to 1.5 eV": 0.58}, "shares_at_the_fermi_level_percent": {"Nb 4d": 55, "Ta 5d": 24, "In 5p": 9, "In 5s": 2, "the rest": 10}, "states_at_the_fermi_level_per_eV_per_atom_of_its_element": {"Ta 5d": 0.79, "Nb 4d": 0.91, "In 5s": 0.072, "In 5p": 0.29}}, "ground_state": {"method": "r²SCAN", "program": "our DFT code", "energy_above_hull_meV_per_atom": 52, "magnetic_order": "none"}, "notes_on_the_results": {"notes": ["Within 1.5 eV of the Fermi level the density of states, per eV and atom and averaged over about 0.1 eV, is highest (1.29) at −0.30 eV. Within 1.5 eV of the Fermi level it is lowest (0.47) at +0.65 eV.", "The remaining notes are on the crystal's structure and ground state.", "Another structure of this formula, one from Alexandria in space group P4/mmm, lies 48 meV per atom below the crystal."]}, "run_times": {"this_property": ["Our DFT code, r²SCAN single point with density of states (4 atoms, 676 k-points, 4,032-point k-mesh for the density of states): 31 s on 4 vCPUs (AMD EPYC)."]}}